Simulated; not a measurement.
{"formula": "Tl2Ag2UTe4", "space_group": "C2/m", "property": "effective masses", "method": {"name": "r²SCAN+rVV10 without spin–orbit coupling or phonons, as the bare bands' conductivity masses, averaged over each edge's carriers at 300 K", "program": "The DFT code and BoltzTraP2 26.3.1", "known_error": "We have no test on magnets or on f bands, whose masses depend strongly on the functional."}, "notes": ["A carrier's mass is the harmonic mean over directions.", "The distance to the next band is the least at one k-point, among the states within 0.1 eV of the edge.", "The masses are averaged over magnetic domains.", "The moments are held in their order, which a real crystal may have lost at 300 K. Another order, even of nearly the same energy, can halve or double a heavy mass.", "In reality an actinide's 5f bands are much changed by spin–orbit coupling and by correlation, which are left out, so the figures for any edge that is made of them are only a rough guide.", "The remaining notes are on the crystal's structure and ground state.", "A partly filled 5f shell has several states in r²SCAN, and a calculation can end in one that is up to 0.1 eV per atom above the lowest, with another gap and another ranking of the magnetic orders.", "The ground state's moments on uranium are the spins alone, without the orbital moments that spin–orbit coupling brings. The real moments on uranium, and their order, may be quite different, or they may vanish.", "With moments on an open 5f shell, the gap in r²SCAN+rVV10 was typically one to two thirds of HSE06's in our tests, both without spin–orbit coupling, which may narrow them.", "With spin–orbit coupling a gap in r²SCAN+rVV10 is usually too narrow, so it needn't be nearer the real one than the gap without.", "r²SCAN+rVV10 can choose the wrong magnetic order, or give one to a crystal that really has none."], "caution": "Some of these results are doubtful; see the notes after them.", "values": {"electron_mass_mₑ": 3.0, "electron_masses_by_direction_mₑ": {"at 9° from the normal to the bc plane": 1.9, "at 9° from c": 3.6, "along b": 4.5}, "electron_density_of_states_mass_mₑ": 4.6, "effective_density_of_conduction_states_at_300_K_per_cm3": 2.5e+20, "distance_to_the_next_conduction_band_of_its_spin_eV": 0.19, "hole_mass_mₑ": 1.5, "hole_masses_by_direction_mₑ": {"along b": 0.62, "at 3° from a": 4.2, "at 3° from the normal to the ab plane": 9.0}, "hole_density_of_states_mass_mₑ": 2.3, "effective_density_of_valence_states_at_300_K_per_cm3": 8.7e+19, "distance_to_the_next_valence_band_of_its_spin_eV": 0.2}, "structure": {"cell": {"a": 15.917, "b": 4.456, "c": 8.374, "beta": 111.22}, "sites": [["Tl", "4i", 0.1314, 0, 0.5771], ["Ag", "4i", 0.3134, 0, 0.0064], ["U", "2a", 0, 0, 0], ["Te", "4i", 0.2023, 0, 0.2155], ["Te", "4i", 0.4891, 0, 0.2475]], "relaxed_in": "r²SCAN+rVV10", "starting_structure": "a calculated one from the Alexandria database"}, "ground_state": {"method": "r²SCAN+rVV10", "program": "dft", "energy_above_hull_meV_per_atom": 0, "magnetic_order": "antiferromagnetic"}, "notes_on_the_results": {"notes": ["The gap of these bands, 0.51 eV, is well under HSE06's, 1.33, so their edges may be other states than the real ones, or have other shapes.", "The magnetic cell is twice as large as the crystal's primitive cell. That folds the bands, so the next band can be the same one, brought from another wavevector.", "The remaining notes are on the crystal's structure and ground state.", "The ground state's band edges weren't searched for again with spin–orbit coupling, so its gap with that may be too wide."]}, "run_times": {"this_property": ["r²SCAN+rVV10 single point with band energies, 6 runs (18 atoms, 200 k-points, spin-polarised): from 2.6 min (bands at 61 k-points) to 6.3 min (bands at 320 k-points) on 16 vCPUs (Intel Xeon), summing to 27 min.", "BoltzTraP2, band interpolation and Boltzmann transport (18 atoms, 14 bands, 580 irreducible k-points): 6 s on 4 vCPUs (AMD EPYC).", "Together these used 7.3 vCPU-hours."]}}